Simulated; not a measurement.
{"material": "amorphous SiO₂/largely crystalline HfO₂ with an oxide layer of 50% Nd and 50% U, at 3.6×10¹⁴ cations/cm²", "family": "thinner and thicker dipole layers between amorphous silica and largely crystalline hafnia", "design": {"dopant": "U", "codopant": "Nd", "share": 50, "cations": 4}, "added_cations_1e14_per_cm2": {"Nd": 1.81, "U": 1.81}, "method": "Learned potentials made this structure. NEP89 quenched the two films, and PET-MAD relaxed them, and then, with every mass set to 25 u, melted the middle of the stack at 5000 K, held it at 3200 K for 4.5 ps, cooled it to 1400 K in 9 ps and then to 100 K, and relaxed it. r²SCAN in our DFT code at 500 eV (PAW, Γ point, dipole correction) then relaxed it for up to 12 steps, towards 0.12 eV/Å. Atoms tagged 0 stayed where the potentials put them, and those tagged 2 moved as one body. The undoped stacks' and crystalline oxides' values were calculated beforehand in our DFT code, with the same PAW files. A threshold shift is the vacuum step of a blank, which is the same stack with a layer of HfO₂, less this stack's. The learned potential is poor for open 4f shells, so it melted La in place of Nd, and only the DFT relaxation tells the two apart. There Nd is trivalent, with its 4f electrons held in the core, so their levels are left out of the gap. The blank's layer has as many cations as this one. What HSE06 adds to the blank is taken from a blank with eight. No cell was tested for whether bonds still join the silica to the hafnia.", "check_against_measurements": "At this dose the method failed its check. With La, Al and Y, mean shifts from the blank were 0.165 V off, where predicting no shift gives 0.166, though the three came out in the measured order. From the stack with no layer, which wasn't the check's zero, they were 0.05 V off. The measured values were interpolated or scaled from other doses, and the other elements and quantities are unchecked at this one. No measured shift was compared for Nd. No measured shift was compared for U.", "limits": "There is no silicon channel, gate metal or fixed charge, and the layer was put at the interface by hand. The potentials have no explicit long-range electrostatics. PET-MAD's energies favour large dipoles more than r²SCAN's do, so it probably exaggerates differences between layers. The slab's free faces can set its gap. The melt's height is fixed by an assumed volume for each oxide, which the added thickness mostly repeats.", "note": "This is one small glass. Its step scatters from glass to glass by 0.6 to 1.2 V, depending on the layer, so only the mean of many is a prediction. A state's shares are as our DFT code divides it among the atoms, and another division would give other shares.", "caution": "Some of these results are doubtful; see the notes after them.", "zero_of_the_shifts": "The blank only adds HfO₂ to HfO₂, which should shift nothing, yet its vacuum step lies 0.21 ± 0.05 V from that of the stack with no layer, for an unknown cause. So the zero of these shifts is unsure by about that much, and those from the blank were mostly more negative than the measured ones.", "threshold_shift_of_all_cells_V": {"mean": -0.228, "standard_error": 0.063, "cells": 125, "mean_from_the_stack_with_no_layer": -0.016}, "r2SCAN": {"vacuum_step_hafnia_less_silica_eV": -1.846, "slab_gap_eV": 1.451, "highest_filled_state_shares": {"O": 0.9, "Si": 0.02, "Hf": 0.0, "Nd": 0.01, "U": 0.07}, "lowest_empty_state_shares": {"O": 0.09, "Si": 0.0, "Hf": 0.0, "Nd": 0.0, "U": 0.9}, "threshold_shift_V": 0.674, "largest_force_left_eV_per_angstrom": 0.217, "dopants": {"Nd": {"effective_coordination_number": 5.37, "oxygen_bond_angstrom": 2.395, "share_of_its_oxygens_on_Si": 0.42, "share_of_its_oxygens_on_Hf": 0.58}, "U": {"effective_coordination_number": 4.0, "oxygen_bond_angstrom": 1.992, "share_of_its_oxygens_on_Si": 0.22, "share_of_its_oxygens_on_Hf": 0.67}}, "Si_O_Si_bridges": 43, "oxygens_on_one_Si": 10, "O_O_bonds": 0}, "structure_from_the_learned_potentials": {"cell_angstrom": [10.5, 10.5, 28.0], "elements": "O Si O Si O O O Si O O Si Si O O Si Si O Si O Si O O O O O O Si O O Si Si O Si O O O O O O O O O Si O Si Si Si Si O O O O O O O O Si Si O O O O Si Si O O Si O O O O Si O O Hf O Hf O O O O O O O Hf Hf O Hf O O O O O O O O O O O Hf O Hf O O O Hf Hf O Hf O Hf O O O O Hf O O O O O Hf Hf Hf O Hf O Hf O O O O O Hf Hf O Hf Hf Hf O Hf O Hf O Nd O O U O O O O U Nd O O O", "tags": "1001101011100111000101100011100111001000000110010111100010001011001111101211211111111112221221112222222121112221222121212221111122212112222111221111111111111", "positions_angstrom": [[5.777, 1.056, 12.036], [8.084, 5.656, 6.433], [2.458, 1.23, 7.629], [0.51, 1.388, 12.001], [4.177, 6.109, 9.723], [4.621, 7.228, 5.338], [2.532, 3.02, 9.687], [8.967, 0.831, 7.017], [4.299, 6.965, 12.041], [3.596, 0.966, 13.687], [2.748, 3.376, 11.257], [7.81, 8.662, 6.634], [7.625, 8.585, 8.268], [8.49, 6.639, 10.555], [3.238, 6.344, 11.01], [6.874, 9.546, 9.4], [8.011, 5.58, 8.061], [2.859, 3.557, 5.6], [8.404, 7.239, 6.106], [9.734, 4.656, 14.328], [5.014, 1.647, 7.076], [8.571, 8.36, 12.633], [0.459, 0.938, 13.541], [6.356, 9.006, 6.002], [0.539, 3.223, 7.798], [4.599, 8.04, 7.801], [6.646, 1.697, 10.814], [9.322, 4.334, 10.083], [6.588, 2.198, 17.125], [5.016, 5.669, 5.752], [3.93, 6.607, 8.228], [6.792, 8.566, 10.676], [1.256, 7.394, 9.065], [2.594, 4.962, 11.541], [9.648, 1.973, 6.069], [4.716, 5.544, 7.33], [0.752, 0.372, 10.723], [10.43, 6.488, 8.785], [6.643, 5.344, 5.668], [5.637, 10.237, 8.591], [2.336, 6.854, 7.985], [2.965, 3.714, 7.212], [6.07, 1.26, 8.223], [7.38, 3.033, 11.366], [5.032, 7.396, 13.405], [10.417, 3.417, 6.279], [4.815, 8.59, 6.272], [8.339, 8.154, 11.067], [9.85, 0.458, 8.312], [9.368, 9.12, 10.286], [7.487, 0.442, 10.138], [1.636, 2.566, 12.053], [1.945, 7.219, 10.544], [3.967, 4.629, 5.005], [7.546, 1.38, 7.576], [0.984, 8.976, 8.877], [4.754, 1.923, 13.022], [3.644, 0.997, 6.487], [3.87, 9.921, 6.057], [9.304, 4.615, 6.048], [4.157, 3.01, 11.972], [1.226, 3.705, 5.296], [9.062, 5.755, 9.323], [8.925, 3.529, 11.446], [8.76, 9.914, 6.23], [3.258, 1.998, 5.24], [10.472, 10.056, 9.544], [5.157, 9.012, 13.536], [5.815, 2.214, 9.507], [9.657, 2.112, 11.508], [2.165, 9.01, 12.848], [2.073, 2.758, 8.164], [9.955, 2.318, 17.161], [3.117, 9.048, 21.173], [8.237, 3.536, 17.257], [8.296, 7.557, 19.326], [1.365, 7.933, 21.459], [1.346, 7.738, 19.246], [1.428, 7.688, 15.361], [9.963, 7.598, 17.35], [9.532, 6.234, 14.611], [1.7, 10.192, 15.759], [9.278, 4.377, 12.781], [3.237, 7.384, 17.251], [1.264, 8.722, 17.265], [2.873, 6.169, 18.96], [8.638, 5.101, 18.493], [10.115, 0.02, 22.561], [8.364, 4.118, 22.988], [4.863, 4.117, 22.995], [1.283, 5.711, 17.238], [8.367, 1.312, 22.936], [1.367, 9.372, 22.985], [6.553, 7.609, 17.391], [4.924, 10.387, 19.205], [4.916, 2.447, 19.239], [10.114, 9.048, 21.172], [8.364, 9.37, 22.987], [4.864, 6.56, 22.938], [3.116, 5.268, 22.564], [10.112, 1.27, 20.977], [3.117, 0.017, 22.564], [1.362, 6.562, 22.93], [8.304, 10.392, 19.085], [1.361, 1.313, 22.934], [8.364, 8.875, 17.691], [10.269, 6.225, 18.883], [3.572, 4.525, 16.005], [6.615, 0.018, 22.564], [3.117, 3.798, 21.173], [8.363, 2.682, 21.462], [8.287, 2.452, 19.229], [6.611, 3.799, 21.174], [3.117, 1.271, 20.982], [4.865, 9.369, 22.991], [9.989, 1.206, 18.831], [6.61, 6.522, 20.982], [3.835, 7.039, 14.488], [6.612, 9.049, 21.172], [6.513, 10.088, 17.333], [10.114, 6.52, 20.977], [8.364, 7.933, 21.461], [6.613, 5.267, 22.566], [4.77, 8.89, 17.831], [1.362, 1.893, 19.279], [8.151, 7.552, 14.324], [4.537, 5.042, 18.703], [4.864, 3.518, 17.407], [1.368, 4.12, 22.987], [3.116, 6.521, 20.98], [4.868, 1.312, 22.94], [1.323, 5.087, 19.534], [8.366, 6.559, 22.931], [3.195, 1.112, 18.853], [6.585, 6.199, 18.745], [10.116, 3.796, 21.172], [4.865, 7.931, 21.462], [1.366, 2.682, 21.46], [10.116, 5.268, 22.56], [8.157, 9.077, 15.564], [6.609, 1.007, 18.865], [6.426, 6.725, 13.814], [4.864, 2.681, 21.464], [6.613, 1.273, 20.98], [6.347, 0.312, 15.114], [6.525, 4.748, 17.242], [4.868, 7.541, 19.358], [2.34, 5.973, 15.576], [10.33, 10.066, 17.718], [0.825, 4.334, 14.629], [8.786, 3.844, 15.358], [3.372, 2.094, 17.109], [3.046, 9.452, 14.34], [1.22, 2.0, 15.432], [4.317, 9.705, 15.879], [5.647, 2.337, 14.293], [2.779, 9.791, 18.169]]}, "structure_after_r2SCAN": {"cell_angstrom": [10.5, 10.5, 28.0], "elements": "O Si O Si O O O Si O O Si Si O O Si Si O Si O Si O O O O O O Si O O Si Si O Si O O O O O O O O O Si O Si Si Si Si O O O O O O O O Si Si O O O O Si Si O O Si O O O O Si O O Hf O Hf O O O O O O O Hf Hf O Hf O O O O O O O O O O O Hf O Hf O O O Hf Hf O Hf O Hf O O O O Hf O O O O O Hf Hf Hf O Hf O Hf O O O O O Hf Hf O Hf Hf Hf O Hf O Hf O Nd O O U O O O O U Nd O O O", "tags": "1001101011100111000101100011100111001000000110010111100010001011001111101211211111111112221221112222222121112221222121212221111122212112222111221111111111111", "positions_angstrom": [[5.716, 1.03, 12.037], [8.084, 5.656, 6.433], [2.458, 1.23, 7.629], [0.484, 1.388, 11.984], [4.141, 6.093, 9.725], [4.621, 7.228, 5.338], [2.489, 3.014, 9.684], [8.967, 0.831, 7.017], [4.167, 6.966, 12.046], [3.461, 0.776, 13.47], [2.67, 3.381, 11.241], [7.81, 8.662, 6.634], [7.625, 8.585, 8.268], [8.487, 6.616, 10.534], [3.17, 6.326, 10.988], [6.862, 9.534, 9.394], [8.011, 5.58, 8.061], [2.859, 3.557, 5.6], [8.404, 7.239, 6.106], [9.256, 4.567, 14.322], [5.014, 1.647, 7.076], [8.444, 8.233, 12.65], [0.587, 0.756, 13.468], [6.356, 9.006, 6.002], [0.539, 3.223, 7.798], [4.599, 8.04, 7.801], [6.581, 1.654, 10.81], [9.313, 4.29, 10.077], [5.861, 2.046, 17.027], [5.016, 5.669, 5.752], [3.93, 6.607, 8.228], [6.771, 8.537, 10.652], [1.244, 7.392, 9.046], [2.519, 4.955, 11.536], [9.648, 1.973, 6.069], [4.716, 5.544, 7.33], [0.693, 0.444, 10.668], [10.43, 6.488, 8.785], [6.643, 5.344, 5.668], [5.637, 10.237, 8.591], [2.336, 6.854, 7.985], [2.965, 3.714, 7.212], [6.07, 1.26, 8.223], [7.312, 2.995, 11.305], [4.664, 7.361, 13.511], [10.417, 3.417, 6.279], [4.815, 8.59, 6.272], [8.308, 8.118, 11.059], [9.85, 0.458, 8.312], [9.366, 9.112, 10.332], [7.464, 0.421, 10.156], [1.539, 2.609, 12.044], [1.887, 7.196, 10.527], [3.967, 4.629, 5.005], [7.546, 1.38, 7.576], [0.984, 8.976, 8.877], [4.595, 1.85, 12.949], [3.644, 0.997, 6.487], [3.87, 9.921, 6.057], [9.304, 4.615, 6.048], [4.075, 2.966, 11.906], [1.226, 3.705, 5.296], [9.069, 5.729, 9.317], [8.829, 3.514, 11.432], [8.76, 9.914, 6.23], [3.258, 1.998, 5.24], [10.448, 10.041, 9.534], [4.779, 8.952, 13.654], [5.754, 2.178, 9.509], [9.574, 2.12, 11.736], [1.852, 8.895, 12.621], [2.073, 2.758, 8.164], [9.225, 2.093, 17.02], [2.364, 8.844, 21.036], [7.522, 3.371, 17.094], [7.555, 7.356, 19.19], [0.611, 7.73, 21.322], [0.631, 7.552, 19.106], [0.867, 7.691, 15.166], [9.245, 7.45, 17.21], [9.125, 6.127, 14.706], [1.025, 10.124, 15.73], [8.964, 4.46, 12.73], [2.573, 7.255, 17.109], [0.554, 8.584, 17.145], [2.166, 6.014, 18.814], [7.972, 4.901, 18.314], [9.362, -0.183, 22.424], [7.61, 3.915, 22.85], [4.109, 3.914, 22.858], [0.645, 5.68, 17.031], [7.613, 1.109, 22.799], [0.614, 9.169, 22.848], [5.818, 7.455, 17.257], [4.185, 10.241, 19.066], [4.165, 2.281, 19.096], [9.361, 8.845, 21.035], [7.61, 9.167, 22.85], [4.111, 6.357, 22.801], [2.363, 5.064, 22.426], [9.358, 1.067, 20.84], [2.364, -0.186, 22.427], [0.608, 6.359, 22.793], [7.574, 10.219, 19.012], [0.607, 1.11, 22.797], [7.65, 8.728, 17.609], [9.553, 6.055, 18.726], [2.949, 4.48, 15.89], [5.862, -0.185, 22.427], [2.364, 3.595, 21.036], [7.61, 2.479, 21.324], [7.555, 2.284, 19.091], [5.858, 3.596, 21.037], [2.363, 1.068, 20.844], [4.112, 9.166, 22.854], [9.241, 1.023, 18.728], [5.856, 6.318, 20.845], [3.35, 6.951, 14.438], [5.859, 8.846, 21.034], [5.83, 9.912, 17.253], [9.361, 6.317, 20.84], [7.61, 7.73, 21.324], [5.86, 5.064, 22.428], [4.054, 8.762, 17.681], [0.617, 1.722, 19.146], [7.805, 7.492, 14.304], [3.835, 4.885, 18.578], [4.172, 3.379, 17.273], [0.614, 3.917, 22.85], [2.363, 6.318, 20.843], [4.115, 1.108, 22.803], [0.607, 4.891, 19.293], [7.613, 6.356, 22.794], [2.46, 0.957, 18.736], [5.834, 6.054, 18.603], [9.362, 3.593, 21.035], [4.111, 7.728, 21.326], [0.613, 2.479, 21.323], [9.362, 5.065, 22.424], [7.581, 9.034, 15.498], [5.882, 0.848, 18.742], [6.061, 6.678, 13.936], [4.11, 2.478, 21.327], [5.86, 1.07, 20.843], [5.678, 0.098, 15.046], [5.822, 4.594, 17.117], [4.121, 7.38, 19.219], [1.764, 5.944, 15.407], [9.618, 9.882, 17.66], [0.315, 4.131, 14.639], [8.225, 3.74, 15.249], [2.556, 2.024, 16.992], [2.339, 9.554, 14.194], [0.595, 1.965, 15.597], [3.597, 9.722, 15.834], [5.308, 2.268, 14.314], [2.035, 9.633, 18.095]]}, "notes_on_the_results": {"known_limit": "Where our DFT code holds a lanthanide's 4f shell in the core, it uses pslibrary's PAW files with an added f projector. That projector was set by agreement with VASP, so a repeat in VASP isn't wholly independent. "}, "run_times": ["melt and quench of 2 cells with the learned potential PET-MAD, 64 runs (157 atoms): 1,991 to 5,179 s each on 4 vCPUs (AMD EPYC, Intel Xeon).", "r²SCAN relaxation in our DFT code, 126 runs (157 atoms): 367 to 2,082 s each on 16 vCPUs (AMD EPYC, Intel Xeon).", "HSE06 single point in our DFT code, 4 runs (157 atoms): 545 to 947 s each on 16 vCPUs (AMD EPYC)."]}